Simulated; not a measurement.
{"formula": "C4H6DyFO6", "space_group": "C2/m", "property": "surface energy and band edges", "of": {"face": "(1 1 0)", "termination": "O, with DyHO at 0.14 Å beneath it as cut"}, "method": {"name": "r²SCAN+rVV10 on a slab, with HSE06 for the band edges that are marked so", "program": "our DFT code", "known_error": "In our tests on ten faces, ionisation energies were on average 0.4 eV off in HSE06 and 0.8 in r²SCAN, and up to 1.1 and 1.7 too low (MgO), and seven faces' affinities 0.3 and 0.4 eV off on average, and up to 0.9 and 1.2; the surface energy is untested."}, "notes": ["Layers, chains or molecules can stay where the learned potential left them, with forces under the limit, so the outer atoms' moves are unsure.", "The cut breaks 3.6 Dy–F (2.22 Å) and 3.6 Dy–O (2.34 Å) bonds per nm², besides 3.6 H···O (1.89 Å) hydrogen bonds, for the two new faces together.", "The band edges leave out the 4f levels of Dy, which may really lie in the gap and set the ionisation energy or the affinity.", "The slab is bare and stoichiometric. A learned potential (PET-OMat) chose its cut and starting positions, from which r²SCAN+rVV10 relaxed it, with its middle held. A reconstruction may have been missed.", "The remaining notes are on the crystal's structure and ground state.", "Dy is calculated as trivalent, with its 4f electrons held in the core, so their moment and levels are left out. Its PAW file is pslibrary's, regenerated with an added f projector that was set by agreement with VASP.", "The gap in r²SCAN+rVV10 is usually too narrow, but the 4f levels that are left out, above all Pr's and Tb's, can really lie inside a wide gap, and make the real one narrower still."], "caution": "Some of these results are doubtful; see the notes after them.", "values": {"surface_energy_J_per_m2": 0.66, "ionisation_energy_eV": 7.61, "electron_affinity_eV": 2.34, "ionisation_energy_hse06_eV": 8.5, "electron_affinity_hse06_eV": 1.9, "gap_at_face_eV": 5.27, "tensile_surface_stress_averaged_over_directions_N_per_m": 0.2, "outer_atoms_move_out_from_slab_middle_A": {"O": -0.34}}, "structure": {"cell": {"a": 9.018, "b": 9.714, "c": 8.809, "beta": 119.22}, "sites": [["Dy", "4i", 0.1003, 0, 0.2358], ["H", "8j", 0.0504, 0.3906, 0.242], ["H", "8j", 0.1223, 0.3359, 0.9596], ["H", "8j", 0.1698, 0.078, 0.5835], ["C", "8j", 0.0872, 0.3752, 0.8301], ["C", "8j", 0.1324, 0.2707, 0.7319], ["O", "4i", 0.2067, 0, 0.5399], ["O", "4i", 0.3257, 0, 0.1594], ["O", "8j", 0.079, 0.1492, 0.7211], ["O", "8j", 0.2206, 0.3088, 0.6652], ["F", "4g", 0, 0.1312, 0]], "relaxed_in": "r²SCAN+rVV10", "starting_structure": "a measured one from the Crystallography Open Database", "slab": {"atoms": 108, "thickness_A": 18.3, "surface_cell": {"a": 6.63, "b": 8.81, "gamma": 109.4}}}, "ground_state": {"method": "r²SCAN+rVV10", "program": "our DFT code", "energy_above_hull_meV_per_atom": 127, "magnetic_order_without_4f_moments": "none"}, "notes_on_the_results": {"notes": ["Relaxing moves F atoms by up to 2.6 Å, so the values are of a face that has rearranged, and may no longer end as it was cut.", "Another cut of this face, which the learned potential puts about as low or lower, wasn't calculated to the end or failed a check.", "The remaining notes are on the crystal's structure and ground state.", "Its volume ends 6% smaller than in the measured structure from which it began. The calculation leaves out thermal and zero-point expansion."]}, "run_times": {"this_property": ["The learned potential PET-OMat, first guess at the structure, which DFT may not use (36 atoms): 16 s on 4 vCPUs (AMD EPYC).", "The learned potential PET-OMat, screening and relaxations of candidate slabs, 4 runs: from 5.5 min (at most 128 atoms, 1 face) to 24 min (at most 128 atoms, 10 faces) on 16 vCPUs (AMD EPYC), summing to 46 min.", "Our DFT code, r²SCAN+rVV10 relaxation in a fixed cell, 12 runs (cell with vacuum): from 35 s (72 atoms, 9 k-points, 9 steps) to 68 s (108 atoms, 6 k-points, 13 steps) on 16 vCPUs (AMD EPYC), summing to 9.7 min.", "Our DFT code, r²SCAN+rVV10 single point, 19 runs: from 5 s (36 atoms, 48 k-points) to 40 s (108 atoms, 16 k-points, cell with vacuum) on 16 vCPUs (AMD EPYC), summing to 7.0 min.", "Our DFT code, r²SCAN+rVV10 single point (36 atoms, 4×4×4 k-mesh): 8 s on 16 vCPUs (AMD EPYC).", "Our DFT code, r²SCAN+rVV10 single point with band energies, 7 runs: from 6 s (36 atoms, 30 k-points, bands at 1 k-point) to 63 s (108 atoms, 12 k-points, bands at 17 k-points, cell with vacuum) on 16 vCPUs (AMD EPYC), summing to 5.4 min.", "Our DFT code, r²SCAN+rVV10 single point with band energies (36 atoms, 18 k-points, bands at 1 k-point): 14 s on 4 vCPUs (AMD EPYC).", "Our DFT code, HSE06 single point with band energies (36 atoms, 18 k-points, bands at 2 k-points): 70 s on 16 vCPUs (AMD EPYC).", "Our DFT code, HSE06 single point, 5 runs (72 atoms, 4 k-points, cell with vacuum): 8.3 to 13 min each on 16 vCPUs (AMD EPYC), summing to 54 min.", "Together these used 33 vCPU-hours.", "These runs were for 6 cuts of its faces together."]}}